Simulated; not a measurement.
{"formula": "Mg8Pd2Zn", "space_group": "C2/m", "property": "surface energy and work function", "of": {"face": "(2 0 1)", "termination": "Mg, with Mg at 0.17 Å and Mg at 0.41 Å beneath it as cut"}, "method": {"name": "r²SCAN on a slab", "program": "dft", "known_error": "In our r²SCAN tests, work functions were 0.2 eV too low on average and up to 0.7 (37 faces of 16 crystals), and five elements' mean surface energies within 21% of measurement; compounds' are untested."}, "notes": ["The surface stress is rough: in our test on one face of a metal, it went from 0.8 to 1.9 N/m with the mesh and the thickness.", "The cut breaks 28.0 Mg–Mg (3.00 to 3.26 Å), 3.7 Mg–Pd (2.69 Å) and 3.7 Mg–Zn (2.78 Å) bonds per nm², for the two new faces together.", "The slab is bare and stoichiometric. A learned potential (PET-OMat) chose its cut and starting positions, from which r²SCAN relaxed it. A reconstruction may have been missed, and no other thickness was tried."], "structure": {"cell": {"a": 15.147, "b": 4.535, "c": 6.609, "beta": 112.72}, "sites": [["Mg", "4i", 0.11, 0, 0.4474], ["Mg", "4i", 0.1702, 0, 0.9313], ["Mg", "4i", 0.3173, 0, 0.7419], ["Mg", "4i", 0.4749, 0, 0.2457], ["Pd", "4i", 0.3144, 0, 0.3291], ["Zn", "2a", 0, 0, 0]], "relaxed_in": "r²SCAN", "starting_structure": "a calculated one from the Alexandria database", "slab": {"atoms": 33, "thickness_A": 11.7, "surface_cell": {"a": 4.54, "b": 12.04, "gamma": 79.1}}}, "values": {"surface_energy_J_per_m2": 0.85, "work_function_eV": 3.4, "tensile_surface_stress_averaged_over_directions_N_per_m": 1.5, "outer_atoms_move_out_from_slab_middle_A": {"Mg": -0.28}}, "ground_state": {"method": "r²SCAN", "program": "dft", "energy_above_hull_meV_per_atom": 30, "magnetic_order": "none"}, "run_times": {"this_property": ["The learned potential PET-OMat, first guess at the structure, which DFT may not use (11 atoms): 7 s on 4 vCPUs (Intel Xeon).", "The learned potential PET-OMat, screening and relaxations of candidate slabs, 3 runs (at most 112 atoms): from 60 s (1 face) to 13 min (15 faces) on 16 vCPUs (AMD EPYC), summing to 16 min.", "r²SCAN relaxation in a fixed cell, 5 runs (cell with vacuum): from 37 s (44 atoms, 24 k-points, 4 steps) to 73 s (33 atoms, 24 k-points, 4 steps) on 16 vCPUs, summing to 4.4 min.", "r²SCAN single point, 9 runs: from 22 s (11 atoms, 1,080 k-points) to 64 s (44 atoms, 54 k-points, cell with vacuum) on 16 vCPUs (AMD EPYC), summing to 5.9 min.", "Together these used 7.0 vCPU-hours.", "These runs were for 5 cuts of its faces together."]}}